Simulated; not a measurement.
{"formula": "LaAuSb2", "space_group": "P4/nmm", "property": "Mössbauer parameters", "of": {"nucleus": "197Au"}, "method": {"name": "r²SCAN+rVV10", "program": "dft", "known_error": "Those of linear gold(I) were 11 to 38% too small, and those of square-planar gold(III) up to 1.9 mm/s off, most of all where the measured one is near zero."}, "notes": ["Spin–orbit coupling is left out, which can move the gradients at and beside Au and Sb. In our tests it moved some heavy elements' by next to nothing, and Bi's in Bi₂Se₃ by over half."], "caution": "The crystal's structure or ground state is in some doubt; see the notes after the results.", "values": {"sites": {"Au": {"isomer_shift_mm_per_s": null, "quadrupole_splitting_mm_per_s": -0.37, "Vzz_1e21_V_per_m2": -3.48, "asymmetry": 0, "Vzz_axis": "along c"}}}, "structure": {"origin_choice": 2, "cell": {"a": 4.436, "c": 10.594}, "sites": [["La", "2c", 0.25, 0.25, 0.2545], ["Au", "2a", 0.75, 0.25, 0], ["Sb", "2b", 0.75, 0.25, 0.5], ["Sb", "2c", 0.25, 0.25, 0.8319]], "relaxed_in": "r²SCAN+rVV10", "starting_structure": "a measured one from the Crystallography Open Database"}, "ground_state": {"method": "r²SCAN+rVV10", "program": "dft", "energy_above_hull_meV_per_atom": 30, "magnetic_order": "none"}, "notes_on_the_results": {"notes": ["The parameters are for atoms at rest. Velocities are for the γ ray of 77.3 keV. The splitting has the sign of eQVzz, for the ground level's tabulated quadrupole moment Q of +547 mb (Stone, IAEA, INDC(NDS)-0833, 2021).", "At Au the isomer shift comes out as +0.46 mm/s.", "At Au, a coarser mesh of k-points changes the quadrupole splitting by 0.02 mm/s.", "By Löwdin's projections in the DFT code, Au's d orbitals hold 9.70 electrons, and dxy + dx²−y² − (dxz + dyz)/2 − dz² is +0.04, with z along the axis of Vzz. These counts move charge from anions to cations, so they compare only between sites with like neighbours, and to about 0.03 electron. A positive imbalance makes Vzz more positive, but uneven p orbitals, which aren't counted, often outweigh it.", "The isomer shift is against a source in Pt, from the density at the nucleus by a straight line that is fitted to the measured shifts of 12 sites. It misses those by nearly a fifth of their range, so the shift isn't given as a value.", "The remaining notes are on the crystal's structure and ground state.", "Learned potentials relaxed some other structures of this formula and put them higher, and DFT didn't calculate them, so one may still be lower."]}, "run_times": {"this_property": ["r²SCAN+rVV10 single point with electric field gradients (8 atoms, 1,960 k-points): 45 s on 4 vCPUs (Intel Xeon).", "r²SCAN+rVV10 single point with electric field gradients on a coarser k-mesh as a check (8 atoms, 968 k-points): 61 s on 4 vCPUs (Intel Xeon).", "r²SCAN+rVV10 single point (8 atoms, 432 k-points): 37 s on 4 vCPUs (AMD EPYC).", "Together these used 9.5 vCPU-minutes."]}}